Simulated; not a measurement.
{"formula": "Sc2V3O8", "space_group": "P-1", "property": "dielectric response", "method": {"name": "PBEsol+U (U = 2.4 eV on V) perturbation theory, at 0 K, in its magnetic order", "program": "dft", "known_error": "In our tests of PBEsol on magnetic insulators, nearly all with a U, the electronic permittivity was typically 17% above the measured one (17 crystals, whose mean errors ran from 5 to 40%), and the static one typically 15% off, mostly too high, and at worst by about 43% (19, many measured at room temperature)."}, "notes": ["The indices and the reflectance, at normal incidence, hold well below the gap and above the vibrations, and the polarisability is by Clausius and Mossotti's relation. A single permittivity is a mean over directions, and the single index and the reflectance follow from the mean electronic permittivity. The principal indices are listed lowest first, and the birefringence is their spread.", "Tensors have x along a and y in the plane of a and b, and a Born tensor is that of the atom at its site's listed position, with a row for each direction of the field. An element's sites are numbered in the structure's order.", "The listed frequencies are harmonic, at Γ and transverse, with each degenerate set given once. Stability away from Γ wasn't calculated.", "The remaining notes are on the crystal's structure and ground state.", "In our tests on oxides, the gap in r²SCAN with a U missed measured ones by 0.5 eV on average, and was about as often too wide as too narrow.", "r²SCAN+U can choose the wrong magnetic order, or give one to a crystal that really has none.", "With a U, an order of the d orbitals can distort a crystal far more than it really does."], "caution": "Some of these results are doubtful; see the notes after them.", "structure": {"cell": {"a": 4.981, "b": 5.753, "c": 6.01, "alpha": 118.35, "beta": 107.87, "gamma": 90.23}, "sites": [["Sc", "2i", 0.1648, 0.7305, 0.4632], ["V", "1a", 0, 0, 0], ["V", "2i", 0.4979, 0.7361, 0.0088], ["O", "2i", 0.0917, 0.1135, 0.7626], ["O", "2i", 0.0919, 0.6477, 0.7621], ["O", "2i", 0.4139, 0.6191, 0.2195], ["O", "2i", 0.4313, 0.1157, 0.2154]], "relaxed_in": "r²SCAN+U (U = 1 eV on V)", "starting_structure": "a calculated one from the Alexandria database"}, "values": {"static_permittivity": 21.5, "electronic_permittivity": 7.44, "ionic_permittivity": 14.1, "refractive_index": 2.73, "principal_refractive_indices": [2.39, 2.494, 3.222], "birefringence": 0.832, "reflectance_below_the_gap": 0.215, "electronic_polarisability_Å3_per_formula_unit": 22.9, "static_permittivity_tensor": [[16.2, -1.8, -3.6], [-1.8, 24.1, 5.2], [-3.6, 5.2, 24.2]], "electronic_permittivity_tensor": [[6.19, 0.36, -0.14], [0.36, 10.3, 0.17], [-0.14, 0.17, 5.77]], "born_charges_e": [{"site": "Sc", "mean": 4.02, "tensor": [[3.56, 0.08, -0.03], [-0.09, 3.21, 0.21], [-0.13, -0.03, 5.28]]}, {"site": "V1", "mean": 3.25, "tensor": [[3.25, -0.26, -1.17], [-0.74, 3.62, -0.27], [-1.07, 0.04, 2.89]]}, {"site": "V2", "mean": 3.37, "tensor": [[4.14, 0.81, 0.21], [0.46, 2.93, -0.14], [0.39, -0.8, 3.02]]}, {"site": "O1", "mean": -2.46, "tensor": [[-2.23, -0.12, 0.14], [-0.5, -2.55, 0.41], [-0.3, 0.49, -2.6]]}, {"site": "O2", "mean": -2.47, "tensor": [[-2.36, -0.18, -0.32], [0.42, -2.4, 0.05], [-0.24, -0.37, -2.65]]}, {"site": "O3", "mean": -1.06, "tensor": [[-2.33, -0.6, 1.13], [0.28, 1.42, -0.42], [1.31, 0.81, -2.26]]}, {"site": "O4", "mean": -3.02, "tensor": [[-2.41, 0.13, -0.54], [-0.2, -4.42, 0.03], [-0.51, -0.12, -2.24]]}], "infrared_active_frequencies_cm-1": [170, 192, 225, 272, 279, 285, 315, 348, 360, 399, 418, 450, 458, 483, 508, 519, 587, 653], "permittivity_that_each_adds": [4.92, 0.14, 0.05, 0.49, 0.76, 0.11, 0.12, 1.61, 0.8, 0.29, 0.04, 0.71, 2.24, 0.27, 0.84, 0.15, 0.14, 0.39], "other_optical_frequencies_cm-1": [192, 210, 225, 244, 289, 335, 358, 386, 391, 413, 430, 460, 472, 514, 539, 566, 620, 698], "highest_polar_longitudinal_frequency_cm-1": 770}, "ground_state": {"method": "r²SCAN+U", "program": "dft", "energy_above_hull_meV_per_atom": 9, "magnetic_order": "antiferromagnetic", "kind_of_order_is_decided_in_this_method": false}, "notes_on_the_results": {"notes": ["For one entry of the Born tensor of the site O3, PBEsol+U, on its own structure, gives 1.42 e and HSE06 gives 4.92 e. So large a difference is rare in our runs, and either calculation's Born charges may be far off, as may any figure that rests on them.", "Perturbation theory here doesn't take r²SCAN+U with spin, so the crystal was relaxed again in PBEsol+U, with a U of 2.4 eV on V. These results are for that crystal, and the structure that is given is the one from which it began. The new cell is 1.1% smaller, and its gap on the k-mesh is 1.08 eV.", "Of the 14.1 that the ions add to the mean permittivity, 4.92 comes from the vibration at 170 cm⁻¹ (kinetic energy 60% O, 24% V and 16% Sc), 2.24 from that at 458 cm⁻¹ (74% O and 23% V) and 1.61 from that at 348 cm⁻¹ (67% O and 25% Sc). The polar vibrations' mean frequency, weighted by what each adds and taken over inverse squares, is 244 cm⁻¹.", "The lowest optical vibration's kinetic energy is 60% O, 24% V and 16% Sc, and the highest one's 97% O.", "With so narrow a gap the electronic permittivity can be far off.", "The structure's symmetry forbids piezoelectricity.", "The remaining notes are on the crystal's structure and ground state.", "The crystal's relaxation began in space group C2/m with 13 atoms in the primitive cell, and didn't keep that symmetry.", "The magnetic order is undecided, since an order in a larger cell might lie lower by a rougher run, and the search that included it couldn't be completed.", "Against the structure on which the magnetic orders were first compared, the lowest one's relaxation shifts atoms by up to 0.06 Å."]}, "run_times": {"this_property": ["PBEsol+U single point, 3 runs (26 atoms, spin-polarised): from 11 s (40 k-points) to 36 s (160 k-points) on 16 vCPUs, summing to 75 s.", "PBEsol+U search for the lowest filling of the orbitals (26 atoms, 12 k-points, spin-polarised, light settings): 63 s on 4 vCPUs (Intel Xeon).", "PBEsol+U relaxation (26 atoms, 40 k-points, spin-polarised, 7 steps): 65 s on 16 vCPUs (AMD EPYC).", "PBEsol+U single point with band energies, 3 runs (26 atoms, 160 k-points, spin-polarised): from 38 s (bands at 30 k-points) to 40 s (bands at 154 k-points) on 16 vCPUs (AMD EPYC), summing to 1.9 min.", "PBEsol+U DFPT Γ-point phonons, permittivity and Born charges with their ground state (26 atoms, 80 k-points, 160-point k-mesh for the field's response in a reduced basis, spin-polarised): 98 min on 16 vCPUs (AMD EPYC).", "Together these used 27 vCPU-hours."]}}